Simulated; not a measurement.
{"formula": "Zr2PdIn", "space_group": "P4/mmm", "property": "relaxed structure and formation energy", "method": {"name": "r²SCAN", "program": "dft", "known_error": "On alloys and other crystals with few anions or none in our tests, it missed measured formation enthalpies by 0.05 eV per atom and volumes by 1.5% on average. Its competing phases and elements may have used any of our builds. Put on one zero, their energies agreed within 0.13 meV per atom in nine of ten, but about one magnetic run in fifty ended in another state."}, "notes": ["A learned potential took the relaxation's first steps, and DFT finished it. No distortion of lower symmetry was looked for, except any that an order of spins or orbitals brings, so the crystal may be unstable against one.", "The hull is built from a list of measured and predicted phases of these elements, in the same method. Most of those were relaxed by a learned potential and then loosely by DFT, which in a few left the potential's cell as it was.", "In our tests the cohesive energies of 22 transition metals missed by 0.4 eV per atom on average, and a compound carries its elements' errors in proportion.", "The states at the Fermi level are averaged over about 0.1 eV.", "The formation energy is relative to ω-Zr (lower in r²SCAN than its usual form), fcc Pd (ferromagnetic in r²SCAN, unlike the real metal; the moments lower that metal by about 10 meV per Pd atom) and tetragonal In.", "Our list of phases has no other structure of this formula, so none was compared."], "values": {"formation_energy_eV_per_atom": -0.504, "energy_above_hull_meV_per_atom": 80, "cohesive_energy_eV_per_atom": 4.97, "band_gap_eV": 0.0, "states_at_fermi_level_per_eV_per_atom": 0.7, "unenhanced_sommerfeld_coefficient_mJ_per_K2_per_mol_of_atoms": 1.65, "density_g_per_cm3": 8.35, "volume_Å3_per_atom": 20.06, "magnetic_order": "none", "dimensions_of_bonding": 3, "is_polar": false, "nearest_neighbours_Å": {"Zr–Pd": 2.9, "In–In": 3.12}, "neighbours": {"Zr": "4 Pd at 2.90 Å, 4 Zr at 3.12 Å and 4 In at 3.14 Å [cuboctahedron]", "Pd": "8 Zr at 2.90 Å and 4 Pd at 3.12 Å [cuboctahedron]", "In": "4 In at 3.12 Å and 8 Zr at 3.14 Å [cuboctahedron]"}, "lowest_mixture_of_other_formulas": [{"formula": "Zr2Pd2In", "space_group": "P4_2/mnm", "share_of_atoms": 0.625, "formation_energy_eV_per_atom": -0.726, "structure_is_from": "the Materials Project"}, {"formula": "Zr5In3", "space_group": "I4/mcm", "share_of_atoms": 0.25, "formation_energy_eV_per_atom": -0.375, "structure_is_by_analogy": true}, {"formula": "Zr3In", "space_group": "Pm-3m", "share_of_atoms": 0.125, "formation_energy_eV_per_atom": -0.298, "structure_is_from": "the Materials Project"}], "energy_above_that_mixture_meV_per_atom": 80}, "structure": {"cell": {"a": 3.119, "c": 8.25}, "sites": [["Zr", "2g", 0, 0, 0.2285], ["Pd", "1c", 0.5, 0.5, 0], ["In", "1d", 0.5, 0.5, 0.5]], "relaxed_in": "r²SCAN", "before_relaxation": {"source": "a calculated one from the Alexandria database", "space_group": "P4/mmm", "cell": {"a": 3.158, "c": 8.186}, "sites": [["Zr", "2g", 0, 0, 0.2284], ["Pd", "1c", 0.5, 0.5, 0], ["In", "1d", 0.5, 0.5, 0.5]]}}, "notes_on_the_results": {"notes": ["No lower state came from starting with parallel or opposed spins. The first, coarse run had moments, which died in the relaxation."]}, "run_times": {"relaxation_and_ground_state": ["The learned potential PET-MAD, first guess at the structure, which DFT may not use (4 atoms): 14 s on 4 vCPUs (AMD EPYC).", "r²SCAN single point, 11 runs: from 4 s (4 atoms, 384 k-points, light settings) to 18 s (8 atoms, 256 k-points, spin-polarised, light settings) on 4 vCPUs, summing to 1.8 min.", "r²SCAN relaxation, 2 runs (4 atoms, 432 k-points, spin-polarised, 4 steps): 12 to 17 s each on 4 vCPUs (AMD EPYC).", "r²SCAN relaxation (4 atoms, 2,700 k-points, 5 steps): 13 s on 16 vCPUs (AMD EPYC).", "r²SCAN single point with band energies (4 atoms, 588 k-points, bands at 256 k-points): 10 s on 4 vCPUs (AMD EPYC).", "Together these used 14 vCPU-minutes."]}}